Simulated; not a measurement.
{"material": "NiAs2", "space_group": "Pbca (61)", "method": "Plane-wave PAW DFT in our DFT code, on a perfect, fully ordered crystal, which may really be disordered, or stable only at another pressure or temperature. The main method, r²SCAN, relaxed it at 0 K within its space group, and searched its primitive cell for a lower electronic or magnetic state. Its Fermi surface is in r²SCAN, PBEsol, LAK (the meta-GGA of Lebeda, Aschebrock and Kümmel), HSE06 and r²SCAN with spin–orbit coupling, all from that structure and any moments, with no further search. Spin–orbit coupling is left out unless it's named. The interpolated bands were cut into sheets at a row of energies, for a thermal mean at 295 K, and Chambers's formula was summed over the electrons' semiclassical orbits on them, without magnetic breakdown. Except in any section on phonons, the scattering isn't calculated. Every state is assumed to have either the same mean free path λ or the same relaxation time, whose size then cancels from the weak-field Hall coefficient. In r²SCAN, PBEsol, LAK, HSE06 and r²SCAN with spin–orbit coupling the sheets are the program's coarser ones, since the run with the usual ones failed. The Hall tensors for assumed scattering in r²SCAN, PBEsol, LAK, HSE06 and r²SCAN with spin–orbit coupling, at 295 K, and any bands' parts of them, come instead from further runs, in which our own code summed the weak-field limit of Chambers's formula over the sheets' triangles, with no orbits. Those sheets were cut at the usual accuracy.", "definitions": "The Hall tensor R is that of E = (R B) × J, and is negative for electrons. Its mean is a third of its trace. The Hall density is 1/|eR|, from that mean, and counts the carriers only for a single round pocket. ρλ is the resistivity times an equal path, and its mean is that of the mean conductivity. The Hall mobility is the size of the mean R over the mean resistivity, so in an anisotropic metal it mixes directions. It's left out where the anisotropy is extreme, or puts it above the mobility for every choice of axes. The ballistic conductance is per area of the named plane. x lies along a, y in the plane of a and b, and z at right angles to both.", "tests": "Our tests, as shares of a Hall tensor's largest component (or of 0.5e-10 m³/C, if that is more), for assumed scattering: in the main method, finer meshes and sheets moved about 4,000 metals' tensors at 0 K by a median 0.3%, about one in 100 by over 10%, and the worst by 56%. Our own sum over the triangles stands in for the orbits where the usual sheets failed, where ρλ differs over tenfold between directions, or where the tensors at 0 and 295 K lie very far apart. In PBEsol, VASP with BoltzTraP2 repeated 131 cells of up to 8 atoms within a median 2.5% for equal paths and 5% for equal times, though a tenth were over about 20% off, and the worst 73%. The finer settings moved the mean transverse magnetoresistance at 100 T nm by a median 0.3% of itself and up to 20%, where it's over 0.001%. HSE06's k-mesh is twice as coarse as the others', and neither it nor the phonons' meshes were tested.", "lab_check": "Our Hall coefficients missed their lab check, which was fixed beforehand for equal paths. In 15 nonmagnetic compounds at room temperature, two of them silicides and none an aluminide, the main method's differed from the measured ones by a median 59%, with one sign wrong, and 5 of 14 elements' signs were wrong too. For equal times the compounds' differed by 57%, with no sign wrong. With the phonons' own scattering they differed by 39%, with no sign wrong, in the 14 that gave a value. Most of the measurements are of films or were read off figures, and three doubtful ones were left out. Other studies of three of our worst misses, which we looked for only afterwards, differ from those used by up to tenfold and lie nearer to ours, so these figures may overstate our errors up to twofold.", "series": ["The As–Ni system: Hall coefficients"], "doubts": ["Some of these results are doubtful; see the notes after them."], "with_the_phonons'_scattering": "Its phonons weren't calculated, so its stability is unchecked too.", "Hall_coefficient_at_295_K_for_assumed_scattering_1e-10_m3_C": {"r²SCAN": {"equal_mean_free_paths": {"field along a": -9.79, "field along b": 4.27, "field along c": -8.74, "mean": -4.75}, "equal_relaxation_times": {"field along a": -17.2, "field along b": -5.63, "field along c": -3.63, "mean": -8.82}}, "PBEsol": {"equal_mean_free_paths": {"field along a": -7.27, "field along b": 0.685, "field along c": -9.36, "mean": -5.31}, "equal_relaxation_times": {"field along a": -14.4, "field along b": -6.87, "field along c": -6.17, "mean": -9.15}}, "LAK": {"equal_mean_free_paths": {"field along a": -10.8, "field along b": 15.9, "field along c": -6.79, "mean": -0.58}, "equal_relaxation_times": {"field along a": -15.2, "field along b": 6.36, "field along c": 4.62, "mean": -1.39}}, "HSE06": {"equal_mean_free_paths": {"field along a": -7.7, "field along b": 19.4, "field along c": -5.56, "mean": 2.03}, "equal_relaxation_times": {"field along a": -12.1, "field along b": 8.0, "field along c": 1.68, "mean": -0.822}}, "r²SCAN with spin–orbit coupling": {"equal_mean_free_paths": {"field along a": -9.61, "field along b": 6.14, "field along c": -7.97, "mean": -3.81}, "equal_relaxation_times": {"field along a": -16.9, "field along b": -5.2, "field along c": -2.78, "mean": -8.31}}}, "its_mean_for_equal_paths": {"sign": "The methods disagree on its sign.", "range_across_methods_1e-10_m3_C": 7.34, "as_percent_of_their_mean_size": 220.0, "equal_times_give_the_opposite_sign_in": ["HSE06"]}, "from_that_mean": {"r²SCAN": {"sign": "as of electrons", "Hall_density_1e22_per_cm3": 1.31, "Hall_density_per_atom": 0.211, "Hall_mobility_for_each_nm_of_path_cm2_V_s": 0.861}, "PBEsol": {"sign": "as of electrons", "Hall_density_1e22_per_cm3": 1.17, "Hall_density_per_atom": 0.188, "Hall_mobility_for_each_nm_of_path_cm2_V_s": 1.18}, "r²SCAN with spin–orbit coupling": {"sign": "as of electrons", "Hall_density_1e22_per_cm3": 1.64, "Hall_density_per_atom": 0.263, "Hall_mobility_for_each_nm_of_path_cm2_V_s": 0.674}}, "by_band_in_r²SCAN_for_equal_paths": {"about": "The bands near the Fermi level, upwards in energy, but for those with next to no part. Two that a screw axis sticks together on a face of the zone count as one.", "bands": [{"percent_of_the_conductivity": 51.8, "part_of_the_mean_Hall_coefficient_1e-10_m3_C": 26.2}, {"percent_of_the_conductivity": 42.8, "part_of_the_mean_Hall_coefficient_1e-10_m3_C": -24.8}, {"percent_of_the_conductivity": 5.4, "part_of_the_mean_Hall_coefficient_1e-10_m3_C": -6.23}]}, "magnetoresistance": {"about": "The rise of the resistivity in a field, in % and to no finer than 0.001, for equal paths. It depends only on the field times the path. A mean is over fields and currents along x, y and z. These values have no lab check.", "transverse_mean": {"r²SCAN": {"100 T nm": 3.6, "1000 T nm": 110.0}, "PBEsol": {"100 T nm": 3.4, "1000 T nm": 100.0}, "LAK": {"100 T nm": 3.5, "1000 T nm": 110.0}, "HSE06": {"100 T nm": 3.9, "1000 T nm": 120.0}, "r²SCAN with spin–orbit coupling": {"100 T nm": 4.3, "1000 T nm": 120.0}}, "longitudinal_mean": {"r²SCAN": {"100 T nm": 1.1, "1000 T nm": 14.0}, "PBEsol": {"100 T nm": 1.1, "1000 T nm": 16.0}, "LAK": {"100 T nm": 0.85, "1000 T nm": 12.0}, "HSE06": {"100 T nm": 1.0, "1000 T nm": 14.0}, "r²SCAN with spin–orbit coupling": {"100 T nm": 0.91, "1000 T nm": 13.0}}, "in_r²SCAN_at_100_T_nm": {"field along x": {"current along x": 1.3, "current along y": 2.6, "current along z": 4.5}, "field along y": {"current along x": 4.1, "current along y": 1.2, "current along z": 6.6}, "field along z": {"current along x": 1.8, "current along y": 2.0, "current along z": 0.7}}}, "Fermi_surface": {"r²SCAN": {"rho_lambda_1e-16_ohm_m2": {"along a": 65.0, "along b": 59.2, "along c": 45.3, "mean": 55.2}, "mean_speed_1e5_m_s": 4.03, "ballistic_conductance_1e15_S_m2": {"(001)": 0.148, "(100)": 0.121, "(010)": 0.124, "(110)": 0.124, "(101)": 0.13, "(011)": 0.138, "(111)": 0.13}}, "PBEsol": {"rho_lambda_1e-16_ohm_m2": {"along a": 53.4, "along b": 49.3, "along c": 36.2, "mean": 45.0}, "mean_speed_1e5_m_s": 4.07, "ballistic_conductance_1e15_S_m2": {"(001)": 0.185, "(100)": 0.148, "(010)": 0.152, "(110)": 0.151, "(101)": 0.16, "(011)": 0.167, "(111)": 0.159}}, "LAK": {"rho_lambda_1e-16_ohm_m2": {"along a": 82.0, "along b": 72.6, "along c": 59.2, "mean": 70.0}, "mean_speed_1e5_m_s": 3.85, "ballistic_conductance_1e15_S_m2": {"(001)": 0.115, "(100)": 0.0958, "(010)": 0.0996, "(110)": 0.0996, "(101)": 0.102, "(011)": 0.11, "(111)": 0.104}}, "HSE06": {"rho_lambda_1e-16_ohm_m2": {"along a": 80.3, "along b": 70.8, "along c": 57.9, "mean": 68.4}, "mean_speed_1e5_m_s": 4.53, "ballistic_conductance_1e15_S_m2": {"(001)": 0.117, "(100)": 0.0979, "(010)": 0.101, "(110)": 0.102, "(101)": 0.104, "(011)": 0.113, "(111)": 0.106}}, "r²SCAN with spin–orbit coupling": {"rho_lambda_1e-16_ohm_m2": {"along a": 65.7, "along b": 60.0, "along c": 47.2, "mean": 56.5}, "mean_speed_1e5_m_s": 3.95, "ballistic_conductance_1e15_S_m2": {"(001)": 0.143, "(100)": 0.118, "(010)": 0.122, "(110)": 0.123, "(101)": 0.127, "(011)": 0.135, "(111)": 0.128}}}, "at_0_K": {"Hall_coefficient_1e-10_m3_C": {"r²SCAN": {"equal_mean_free_paths": {"field along a": -9.7, "field along b": 6.46, "field along c": -6.57, "mean": -3.27}, "equal_relaxation_times": {"field along a": -17.0, "field along b": -6.12, "field along c": -3.08, "mean": -8.75}}, "PBEsol": {"equal_mean_free_paths": {"field along a": -7.63, "field along b": 2.32, "field along c": -7.75, "mean": -4.35}, "equal_relaxation_times": {"field along a": -14.1, "field along b": -6.3, "field along c": -5.86, "mean": -8.75}}, "LAK": {"equal_mean_free_paths": {"field along a": -10.7, "field along b": 18.1, "field along c": -3.66, "mean": 1.25}, "equal_relaxation_times": {"field along a": -14.4, "field along b": 4.58, "field along c": 7.07, "mean": -0.93}}, "HSE06": {"equal_mean_free_paths": {"field along a": -5.14, "field along b": 24.2, "field along c": -3.71, "mean": 5.11}, "equal_relaxation_times": {"field along a": -10.5, "field along b": 8.49, "field along c": 3.91, "mean": 0.623}}, "r²SCAN with spin–orbit coupling": {"equal_mean_free_paths": {"field along a": -9.87, "field along b": 7.76, "field along c": -5.86, "mean": -2.65}, "equal_relaxation_times": {"field along a": -16.5, "field along b": -6.28, "field along c": -1.88, "mean": -8.22}}}, "largest_change_of_a_component_with_finer_meshes_and_sheets_in_r²SCAN": {"equal_mean_free_paths": {"1e-10_m3_C": 0.036, "percent_of_the_largest_component": 0.4}, "equal_relaxation_times": {"1e-10_m3_C": 0.016, "percent_of_the_largest_component": 0.1}}}, "copper_calculated_likewise": {"Hall_coefficient_at_295_K_1e-10_m3_C": {"with_the_phonons'_scattering": {"r²SCAN": -0.399, "PBEsol": -0.389, "RPBE": -0.477}, "equal_mean_free_paths": {"r²SCAN": -0.357, "PBEsol": -0.358, "LAK": -0.35, "HSE06": -0.375}, "equal_relaxation_times": {"r²SCAN": -0.452, "PBEsol": -0.453, "LAK": -0.444, "HSE06": -0.472}}, "transverse_magnetoresistance_at_100_T_nm_percent": {"r²SCAN": 0.027, "PBEsol": 0.027, "LAK": 0.027, "HSE06": 0.028}}, "structure_in_r²SCAN": {"conventional_cell": {"lengths_A": [5.7602, 5.8381, 11.4429], "angles_deg": [90.0, 90.0, 90.0]}, "primitive_vectors_A": [[5.7602, 0.0, 0.0], [0.0, 5.8381, 0.0], [0.0, 0.0, 11.4429]], "fractional_sites": [["Ni", 0.0036, 0.1755, 0.1284], ["Ni", 0.4964, 0.8245, 0.6284], ["Ni", 0.9964, 0.6755, 0.3716], ["Ni", 0.5036, 0.3245, 0.8716], ["Ni", 0.9964, 0.8245, 0.8716], ["Ni", 0.5036, 0.1755, 0.3716], ["Ni", 0.0036, 0.3245, 0.6284], ["Ni", 0.4964, 0.6755, 0.1284], ["As", 0.1199, 0.5554, 0.1809], ["As", 0.3801, 0.4446, 0.6809], ["As", 0.8801, 0.0554, 0.3191], ["As", 0.6199, 0.9446, 0.8191], ["As", 0.8801, 0.4446, 0.8191], ["As", 0.6199, 0.5554, 0.3191], ["As", 0.1199, 0.9446, 0.6809], ["As", 0.3801, 0.0554, 0.1809], ["As", 0.1343, 0.1892, 0.9312], ["As", 0.3657, 0.8108, 0.4312], ["As", 0.8657, 0.6892, 0.5688], ["As", 0.6343, 0.3108, 0.0688], ["As", 0.8657, 0.8108, 0.0688], ["As", 0.6343, 0.1892, 0.5688], ["As", 0.1343, 0.3108, 0.4312], ["As", 0.3657, 0.6892, 0.9312]]}, "notes_on_the_results": {"doubts": ["For a field along at least one axis, the Hall coefficient's sign depends on the scattering.", "In r²SCAN its bands' parts of the mean Hall coefficient for equal paths nearly cancel, so unequal scattering could change even its sign."]}, "run_times": ["r²SCAN relaxation of the crystal, with a search for lower electronic states, in our DFT code (24 atoms): 1,079 s on 32 vCPUs (Intel Xeon).", "r²SCAN Fermi sheets at 295 K, with their orbits in a magnetic field, in our DFT code, in which at least one calculation stopped for want of memory: 443 s on 16 vCPUs (Intel Xeon).", "r²SCAN Fermi sheets at 295 K, with their orbits in a magnetic field, in our DFT code (24 atoms): 276 s on 16 vCPUs (Intel Xeon).", "r²SCAN Fermi sheets at 0 K, with their orbits in a magnetic field, in our DFT code, 2 runs (24 atoms): 204 to 420 s each on 16 vCPUs (Intel Xeon).", "PBEsol Fermi sheets at 295 K, with their orbits in a magnetic field, in our DFT code, in which at least one calculation stopped for want of memory: 185 s on 16 vCPUs (AMD EPYC).", "PBEsol Fermi sheets at 295 K, with their orbits in a magnetic field, in our DFT code (24 atoms): 219 s on 16 vCPUs (Intel Xeon).", "PBEsol Fermi sheets at 0 K, with their orbits in a magnetic field, in our DFT code (24 atoms): 150 s on 16 vCPUs (Intel Xeon).", "LAK Fermi sheets at 295 K, with their orbits in a magnetic field, in our DFT code, in which at least one calculation stopped for want of memory: 240 s on 16 vCPUs (AMD EPYC).", "LAK Fermi sheets at 295 K, with their orbits in a magnetic field, in our DFT code (24 atoms): 101 s on 16 vCPUs (AMD EPYC).", "LAK Fermi sheets at 0 K, with their orbits in a magnetic field, in our DFT code (24 atoms): 74 s on 16 vCPUs (AMD EPYC).", "HSE06 Fermi sheets at 295 K, with their orbits in a magnetic field, in our DFT code, in which at least one calculation stopped for want of memory: 806 s on 16 vCPUs (Intel Xeon).", "HSE06 Fermi sheets at 295 K, with their orbits in a magnetic field, in our DFT code (24 atoms): 216 s on 16 vCPUs (Intel Xeon).", "HSE06 Fermi sheets at 0 K, with their orbits in a magnetic field, in our DFT code (24 atoms): 376 s on 16 vCPUs (Intel Xeon).", "r²SCAN with spin–orbit coupling Fermi sheets at 295 K, with their orbits in a magnetic field, in our DFT code, in which at least one calculation stopped for want of memory: 938 s on 16 vCPUs (Intel Xeon).", "r²SCAN with spin–orbit coupling Fermi sheets at 295 K, with their orbits in a magnetic field, in our DFT code (24 atoms): 327 s on 16 vCPUs (Intel Xeon).", "r²SCAN with spin–orbit coupling Fermi sheets at 0 K, with their orbits in a magnetic field, in our DFT code (24 atoms): 571 s on 16 vCPUs (Intel Xeon).", "r²SCAN Fermi sheets at 295 K, for the sum over their triangles, in our DFT code (24 atoms): 329 s on 16 vCPUs (AMD EPYC).", "PBEsol Fermi sheets at 295 K, for the sum over their triangles, in our DFT code, 2 runs (24 atoms): 61 to 396 s each on 16 vCPUs (AMD EPYC).", "LAK Fermi sheets at 295 K, for the sum over their triangles, in our DFT code, 2 runs (24 atoms): 122 to 1,017 s each on 16 vCPUs (Intel Xeon).", "HSE06 Fermi sheets at 295 K, for the sum over their triangles, in our DFT code, 2 runs (24 atoms): 259 to 1,280 s each on 16 vCPUs (AMD EPYC).", "r²SCAN with spin–orbit coupling Fermi sheets at 295 K, for the sum over their triangles, in our DFT code (24 atoms): 306 s on 16 vCPUs (AMD EPYC).", "r²SCAN with spin–orbit coupling Fermi sheets at 295 K, for the sum over their triangles, in our DFT code, in which at least one calculation stopped for want of memory (24 atoms): 762 s on 16 vCPUs (Intel Xeon).", "r²SCAN with spin–orbit coupling Fermi sheets at 295 K, for the sum over their triangles, in our DFT code (24 atoms): 2,442 s on 32 vCPUs (Intel Xeon)."]}